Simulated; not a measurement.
{"formula": "Tl2PdF6", "space_group": "P-3m1", "property": "elastic stiffness", "method": {"name": "r²SCAN, from the stresses under strains of about 1% with the atoms relaxed, at 0 K", "program": "dft", "known_error": "In our tests of r²SCAN on semiconductors and insulators without moments, the bulk modulus was typically 6% from the measured one (167 crystals), and the shear modulus 4%, mostly too high (57)."}, "notes": ["The constants are the independent ones, in Voigt's notation, with x along a and y in the plane of a and b.", "The first three moduli are a polycrystal's, as Hill's means of Reuss's and Voigt's bounds, and they give the sound speeds and the Debye temperature. The hydrostatic bulk modulus is a single crystal's, in the limit of zero pressure. The minimum conductivity is Cahill's estimate of what vibrations alone would carry in the same solid fully disordered, at high temperature, and isn't the crystal's.", "An elastically stable crystal can still have unstable vibrations.", "The values leave out spin–orbit coupling.", "The remaining notes are on the crystal's structure and ground state.", "In our tests on compounds of Rh, Ir, Pd, Pt or Au with oxygen or a halogen, the gap in r²SCAN was typically 30 to 50% narrower than HSE06's, which may itself be too wide."], "structure": {"cell": {"a": 5.898, "c": 4.752}, "sites": [["Tl", "2d", "1/3", "2/3", 0.3003], ["Pd", "1a", 0, 0, 0], ["F", "6i", 0.1576, 0.8424, 0.7776]], "relaxed_in": "r²SCAN", "starting_structure": "a calculated one from the Open Quantum Materials Database"}, "values": {"bulk_modulus_GPa": 32.6, "shear_modulus_GPa": 11.9, "young_modulus_GPa": 31.9, "poisson_ratio": 0.34, "elastically_stable": true, "elastic_constants_GPa": {"C11": 56.0, "C12": 30.0, "C13": 22.2, "C33": 40.0, "C44": 11.3, "C14": -2.8}, "density_g_per_cm3": 7.3, "hydrostatic_bulk_modulus_GPa": 31.8, "bulk_modulus_bounds_GPa": [31.8, 33.4], "shear_modulus_bounds_GPa": [11.6, 12.3], "universal_anisotropy_index": 0.37, "bulk_over_shear_modulus": 2.73, "young_moduli_along_x_y_z_GPa": [35.1, 35.1, 28.5], "linear_compressibilities_along_x_y_z_per_TPa": [7.25, 7.25, 16.9], "longitudinal_sound_speed_km_per_s": 2.58, "transverse_sound_speed_km_per_s": 1.28, "mean_sound_speed_km_per_s": 1.43, "debye_temperature_K": 170, "minimum_lattice_thermal_conductivity_W_per_m_K": 0.45}, "ground_state": {"method": "r²SCAN", "program": "dft", "energy_above_hull_meV_per_atom": 15, "magnetic_order": "none"}, "run_times": {"this_property": ["r²SCAN relaxation in a fixed cell for the elastic constants, 4 runs (9 atoms, 150 k-points): from 4 s (3 steps) to 5 s (4 steps) on 16 vCPUs (AMD EPYC), summing to 17 s.", "r²SCAN relaxation in a fixed cell for the elastic constants (9 atoms, 150 k-points, 1 step): 5 s on 4 vCPUs (AMD EPYC).", "Together these used 4.9 vCPU-minutes."]}}